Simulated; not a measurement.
{"formula": "Zn2Mn2Nb2O9", "space_group": "P-3c1", "property": "magnetic ground state among collinear orders", "method": {"name": "r²SCAN+U (U = 1.7 eV on Mn)", "program": "dft", "known_error": "On oxides and halides with a U in our tests, it told rightly whether a magnet has a net moment or is an antiferromagnet in 158 of 184, missed measured ordered moments by 0.3 μB on average, and gave an order to 10 of 11 that really have none. Its competing phases and elements may have used any of our builds. Put on one zero, their energies agreed within 0.13 meV per atom in nine of ten, but about one magnetic run in fifty ended in another state."}, "notes": ["The moments are spins alone, and a site's is that within a sphere whose radius is about 0.4 of its atom's shortest bond.", "In our tests on oxides of divalent Mn or Ni, the gap in r²SCAN with a U was mostly too narrow, by up to 1.8 eV."], "caution": "Some of these results are doubtful; see the notes after them.", "values": {"magnetic_order": "antiferromagnetic", "kind_of_order_is_decided_in_this_method": true, "net_moment_μB_per_formula_unit": 0.0, "site_moments_μB": {"Mn": [4.18, -4.18]}, "list_of_orders": [{"order": "spins opposed in all of the Mn–Mn pairs at 3.06 Å and none at 7.18 Å", "energy_meV_per_magnetic_atom": -37}, {"order": "the ground state's order (spins opposed in all of the Mn–Mn pairs at 3.06 Å and all at 7.18 Å)", "energy_meV_per_magnetic_atom": -37}, {"order": "spins opposed in 2/3 of the Mn–Mn pairs at 3.06 Å and all at 7.18 Å", "energy_meV_per_magnetic_atom": -26}, {"order": "spins opposed in 2/3 of the Mn–Mn pairs at 3.06 Å and none at 7.18 Å", "energy_meV_per_magnetic_atom": -26}, {"order": "parallel spins", "energy_meV_per_magnetic_atom": 0}]}, "structure": {"cell": {"a": 5.235, "c": 14.379}, "sites": [["Zn", "4d", "1/3", "2/3", 0.2051], ["Mn", "4d", "1/3", "2/3", 0.4856], ["Nb", "4c", 0, 0, 0.1417], ["O", "6f", 0.2871, 0, 0.25], ["O", "12g", 0.0261, 0.3382, 0.5864]], "relaxed_in": "r²SCAN+U (U = 1.7 eV on Mn)", "starting_structure": "a calculated one from the Materials Project"}, "ground_state": {"method": "r²SCAN+U", "program": "dft", "energy_above_hull_meV_per_atom": 21}, "notes_on_the_results": {"notes": ["By their coarse meshes of k-points, the list's energies can be several meV off.", "Spins are opposed in all of the Mn–Mn pairs at 3.05 Å.", "This is the lowest state found from nine collinear starts. The list's distances and energies, per Mn, are from rougher runs with fewer k-points, on the structure relaxed from parallel spins. With the two compared states relaxed and with the full k-points, this state lies 38 meV per Mn below parallel spins. The list leaves out further states, from −18.5 up."]}}